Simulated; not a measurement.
{"formula": "ScNi", "space_group": "Pm-3m", "property": "relaxed structure and ground state", "method": {"name": "r²SCAN+D3", "program": "dft", "in_general": "The crystal is relaxed with density functional theory in a plane-wave PAW code, using r²SCAN+D3, with spin. That is r²SCAN, a meta-GGA functional, with the D3(BJ) correction for dispersion forces. DFT starts from a learned potential's guess (PET-MAD or PET-OMat) where that lies near the starting structure, and from the starting structure too where the guess goes far. A few collinear magnetic orders are tried wherever a moment survives, and the relaxation keeps the starting symmetry unless such an order lowers it. All this is at 0 K, for perfectly ordered crystals, without zero-point energy, spin–orbit coupling or a Hubbard U. D3 adds an attraction between pairs of atoms, whose strength goes by their elements and their numbers of neighbours. It is used with Becke–Johnson damping and without its three-body term. D4 has one, but its pair terms differ too, since they depend on charges and have other fitted numbers. In the binding between layers, chains or molecules, that difference outweighed the triples in about half of 38 crystals that we compared. For some elements the pairs' strength can change abruptly with the number of neighbours, which put steps of up to 75 meV per atom in the energies of their measured crystals as we scaled the cells. Such steps turned up with Cr, Mn, Fe, Co, Ni, Ge, Mo, Tc, Ru, Pd, In, Sn, W, Re, Tl and Pb, though seldom with some of them."}, "notes": ["The dispersion term of r²SCAN+D3 can change abruptly with an atom's number of neighbours. As we scaled measured crystals' cells, this put steps of up to 15 meV per atom in the energies of some with Ni. We didn't check this crystal or its elements' references for such a step. One could make its cell and energy wrong."], "values": {"volume_Å3_per_atom": 15.28, "density_g_per_cm3": 5.63, "formation_energy_eV_per_atom": -0.479, "band_gap_eV": 0.0, "magnetic_order": "none"}, "structure": {"cell": {"a": 3.127}, "sites": [["Sc", "1a", 0, 0, 0], ["Ni", "1b", 0.5, 0.5, 0.5]], "relaxed_in": "r²SCAN+D3", "starting_structure": "a measured one from the Crystallography Open Database", "before_relaxation": {"space_group": "Pm-3m", "cell": {"a": 3.171}, "sites": [["Sc", "1a", 0, 0, 0], ["Ni", "1b", 0.5, 0.5, 0.5]]}}, "measured": ["Measured at an unlisted temperature: a = 3.171 Å (Transactions of the Metallurgical Society of AIME 224, 1082, 1962; COD 1523178). The relaxed volume is 4.1% smaller."], "notes_on_the_results": {"notes": ["Relaxed ScNi: space group Pm-3m, 2 atoms in the primitive cell, 15.28 Å³ per atom, 5.63 g/cm³", "Neighbours: Sc has 8 Ni at 2.71 Å and 6 Sc at 3.13 Å. Ni has 8 Sc at 2.71 Å and 6 Ni at 3.13 Å.", "Formation energy: −0.479 eV per atom, from hcp Sc (space group P6_3/mmc, ferromagnetic in r²SCAN+D3, unlike the real metal; the moments lower it by about 40 meV per atom) and ferromagnetic fcc Ni (space group Fm-3m).", "Magnetism: no moments. No lower state came from starting with parallel or opposed spins. The first, coarse run had moments, which died in the relaxation.", "Band gap (r²SCAN+D3): none, so it is a metal. The density of states at the Fermi level, averaged over about 0.1 eV, is 0.64 per eV per atom."]}, "run_times": {"this_calculation": ["r²SCAN+D3 single point, 8 runs: from 2 s (2 atoms, 2,048 k-points, light settings) to 27 s (4 atoms, 1,024 k-points, spin-polarised, light settings) on 4 vCPUs (Intel Xeon), summing to 81 s.", "r²SCAN+D3 relaxation, 3 runs (2 atoms): from 13 s (6,912 k-points, 4 steps) to 35 s (2,916 k-points, spin-polarised, 6 steps) on 4 vCPUs (Intel Xeon), summing to 82 s.", "r²SCAN+D3 single point with band energies (2 atoms, 1,458 k-points, bands at 231 k-points): 3 s on 4 vCPUs (Intel Xeon).", "s-dftd3, D3 dispersion energies at several volumes (2 atoms): 1 s on 4 vCPUs (AMD EPYC).", "Together these used 11 vCPU-minutes."]}}